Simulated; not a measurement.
{"formula": "Na4SnSe4", "space_group": "P-42_1c", "property": "Raman spectrum", "method": {"name": "harmonic modes at Γ, from force constants by displacements in r²SCAN+rVV10, and Born charges and Raman tensors by perturbation theory in r²SCAN, with Placzek's formula for a powder's areas at 532 nm and 300 K, off resonance", "program": "The DFT code, with our own scripts for the modes, their symmetries and their areas", "known_error": "In our tests on 40 insulators, half of 110 measured Raman lines were met within 1.4%, and nine in ten within 7%; the line of largest area was the one that is measured strongest in 8 of 10 crystals (whose spectra we took from memory), and no efficiency was set against a measured one."}, "notes": ["Strongest means of largest area. Widths aren't calculated, and a narrow line may stand taller.", "Only a few kinds of bond are examined in naming a mode's motion, so it may also stretch others.", "Stability away from Γ wasn't calculated.", "The values leave out spin–orbit coupling.", "The remaining notes are on the crystal's structure and ground state.", "The gap in r²SCAN+rVV10 is typically 20 to 30% too narrow, by our tests."], "caution": "Some of these results are doubtful; see the notes after them.", "values": {"lines_allowed_by_symmetry": 32, "strongest_line_cm-1": 196, "strongest_line_percent_of_area": 43, "strongest_line_efficiency_1e-9_per_cm_per_sr": 1200, "total_efficiency_1e-9_per_cm_per_sr": 2900, "lines": [{"frequency_cm-1": 42, "symmetry": "E", "area_percent_of_strongest": null, "kinetic_energy_and_motion": "Se 63%, Sn 27%; shifts SnSe₄ groups"}, {"frequency_cm-1": 66, "symmetry": "A1", "area_percent_of_strongest": 4, "kinetic_energy_and_motion": "Se 85%; turns SnSe₄ groups"}, {"frequency_cm-1": 67, "symmetry": "B1", "area_percent_of_strongest": "<1", "kinetic_energy_and_motion": "Sn 49%, Se 47%; shifts SnSe₄ groups"}, {"frequency_cm-1": 69, "symmetry": "E", "area_percent_of_strongest": 10, "kinetic_energy_and_motion": "Se 78%, Na 21%; turns SnSe₄ groups"}, {"frequency_cm-1": 82, "symmetry": "E", "area_percent_of_strongest": 4, "kinetic_energy_and_motion": "Se 63%, Sn 21%, Na 16%"}, {"frequency_cm-1": 82, "symmetry": "B1", "area_percent_of_strongest": "<1", "kinetic_energy_and_motion": "Se 68%, Na 32%; bends SnSe₄ groups"}, {"frequency_cm-1": 95, "symmetry": "B1", "area_percent_of_strongest": 10, "kinetic_energy_and_motion": "Se 73%, Na 21%; bends SnSe₄ groups"}, {"frequency_cm-1": 96, "symmetry": "E", "area_percent_of_strongest": 38, "kinetic_energy_and_motion": "Se 56%, Sn 24%, Na 21%; bends SnSe₄ groups"}, {"frequency_cm-1": 96, "symmetry": "B2", "area_percent_of_strongest": 2, "kinetic_energy_and_motion": "Se 45%, Sn 35%, Na 20%; bends SnSe₄ groups"}, {"frequency_cm-1": 104, "symmetry": "A1", "area_percent_of_strongest": 3, "kinetic_energy_and_motion": "Se 95%; bends SnSe₄ groups"}, {"frequency_cm-1": 105, "symmetry": "E", "area_percent_of_strongest": 11, "kinetic_energy_and_motion": "Se 65%, Na 31%"}, {"frequency_cm-1": 116, "symmetry": "A1", "area_percent_of_strongest": "<1", "kinetic_energy_and_motion": "Na 97%"}, {"frequency_cm-1": 116, "symmetry": "B2", "area_percent_of_strongest": 3, "kinetic_energy_and_motion": "Se 64%, Na 35%; bends SnSe₄ groups"}, {"frequency_cm-1": 127, "symmetry": "E", "area_percent_of_strongest": "<1", "kinetic_energy_and_motion": "Na 87%"}, {"frequency_cm-1": 130, "symmetry": "E", "area_percent_of_strongest": "<1", "kinetic_energy_and_motion": "Na 73%, Se 26%"}, {"frequency_cm-1": 135, "symmetry": "B2", "area_percent_of_strongest": "<1", "kinetic_energy_and_motion": "Na 70%, Se 29%"}, {"frequency_cm-1": 145, "symmetry": "E", "area_percent_of_strongest": "<1", "kinetic_energy_and_motion": "Na 88%"}, {"frequency_cm-1": 148, "symmetry": "E", "area_percent_of_strongest": "<1", "kinetic_energy_and_motion": "Na 75%, Se 24%"}, {"frequency_cm-1": 150, "symmetry": "B1", "area_percent_of_strongest": "<1", "kinetic_energy_and_motion": "Na 65%, Se 35%"}, {"frequency_cm-1": 156, "symmetry": "B2", "area_percent_of_strongest": 1, "kinetic_energy_and_motion": "Na 67%, Se 32%"}, {"frequency_cm-1": 166, "symmetry": "B1", "area_percent_of_strongest": 3, "kinetic_energy_and_motion": "Na 76%, Se 23%"}, {"frequency_cm-1": 166, "symmetry": "A1", "area_percent_of_strongest": 7, "kinetic_energy_and_motion": "Na 90%"}, {"frequency_cm-1": 178, "symmetry": "A1", "area_percent_of_strongest": 9, "kinetic_energy_and_motion": "Na 85%, Se 15%"}, {"frequency_cm-1": 181, "symmetry": "E", "area_percent_of_strongest": "<1", "kinetic_energy_and_motion": "Na 74%, Se 22%"}, {"frequency_cm-1": 194, "symmetry": "B1", "area_percent_of_strongest": "<1", "kinetic_energy_and_motion": "Na 89%"}, {"frequency_cm-1": 194, "symmetry": "B2", "area_percent_of_strongest": "<1", "kinetic_energy_and_motion": "Na 83%, Se 16%"}, {"frequency_cm-1": 196, "symmetry": "A1", "area_percent_of_strongest": 100, "kinetic_energy_and_motion": "Se 91%; stretches Sn–Se symmetrically"}, {"frequency_cm-1": 196, "symmetry": "E", "area_percent_of_strongest": 3, "kinetic_energy_and_motion": "Na 76%, Se 24%"}, {"frequency_cm-1": 232, "symmetry": "E", "area_percent_of_strongest": 11, "kinetic_energy_and_motion": "Se 51%, Sn 45%; stretches Sn–Se antisymmetrically"}, {"frequency_cm-1": 233, "symmetry": "B2", "area_percent_of_strongest": 4, "kinetic_energy_and_motion": "Se 53%, Sn 40%; stretches Sn–Se antisymmetrically"}, {"frequency_cm-1": 241, "symmetry": "B1", "area_percent_of_strongest": 2, "kinetic_energy_and_motion": "Sn 44%, Se 43%; stretches Sn–Se antisymmetrically"}, {"frequency_cm-1": 245, "symmetry": "E", "area_percent_of_strongest": 4, "kinetic_energy_and_motion": "Sn 49%, Se 42%; stretches Sn–Se antisymmetrically"}], "optical_modes_by_where_symmetry_allows_them": {"Raman": "6A1 + 7B1", "Raman and infrared": "6B2 + 13E", "neither Raman nor infrared": "6A2"}, "mean_electronic_permittivity": 4.45}, "structure": {"cell": {"a": 8.089, "c": 7.264}, "sites": [["Na", "8e", 0.0917, 0.3042, 0.4713], ["Sn", "2a", 0, 0, 0], ["Se", "8e", 0.0983, 0.7565, 0.8083]], "relaxed_in": "r²SCAN+rVV10", "starting_structure": "a calculated one from the Materials Project"}, "ground_state": {"method": "r²SCAN+rVV10", "program": "dft", "energy_above_hull_meV_per_atom": 0, "magnetic_order": "none"}, "notes_on_the_results": {"notes": ["Its lines under 50 cm⁻¹ aren't counted among the strongest, in the shares or in the efficiencies. They lie close to the laser's own line, and their areas go nearly as the inverse square of an unsure frequency. As calculated, and in percent of the strongest line above 50 cm⁻¹, the area is 1 at 42 cm⁻¹.", "In the vibration at 196 cm⁻¹, with the largest move of an atom taken as 0.1 Å, the first-order changes of length include +0.10 Å for Sn–Se (2.54 Å long) and −0.08 to +0.07 Å for Na–Se (2.90 to 3.16 Å long, and changing most at 2.93).", "With a least direct gap of only 1.99 eV in r²SCAN+rVV10, the Raman strengths are rough, and in our test a gap of 1.2 eV gave ZnO the wrong strongest line. They grow fast as a gap narrows, so any error in the gap shows in them, and a laser of 2.33 eV that is near the real gap, or above it, gives other strengths, by resonance.", "Polar modes are given at their transverse frequencies, with only the Raman area that is scattered within about 15 cm⁻¹ of those. Their longitudinal and oblique waves scatter at other frequencies, up to 253 cm⁻¹, and are left out of the lines, the total and the shares."]}, "run_times": {"this_property": ["r²SCAN+rVV10 finite-difference Γ-point phonons with their ground state (18 atoms, 36 k-points): 2.1 min on 16 vCPUs (AMD EPYC).", "r²SCAN DFPT permittivity and Born charges with their ground state (18 atoms, 36 k-points, further k-points of its own for the field's response): 35 s on 16 vCPUs (AMD EPYC).", "r²SCAN DFPT Raman tensors and χ⁽²⁾ with their ground state (18 atoms, 36 k-points, further k-points of its own for the field's response): 2.8 min on 16 vCPUs (AMD EPYC).", "Together these used 86 vCPU-minutes."]}}